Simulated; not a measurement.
{"formula": "La3InGe", "space_group": "Fmmm", "property": "magnetic moments under pressure", "method": {"name": "r²SCAN, from cells of slightly less and more volume with the shape and atoms relaxed, at 0 K", "program": "dft", "known_error": "In our tests of r²SCAN on three strongly magnetic metals, the net moment's fall with pressure was within 12% of the measured one in two of them, but three times too small in YFe₂, and in 29 crystals whose d ln m/d ln V was 1 or more, another meta-GGA found no magnetic order in half, and typically differed by a factor of two in the rest."}, "caution": "Some of these results are doubtful; see the notes after them.", "structure": {"cell": {"a": 7.388, "b": 9.794, "c": 16.71}, "sites": [["La", "8i", 0, 0, 0.1942], ["La", "16m", 0, 0.1981, 0.4004], ["In", "8g", 0.1949, 0, 0], ["Ge", "8f", 0.25, 0.25, 0.25]], "relaxed_in": "r²SCAN", "starting_structure": "a calculated one from the Alexandria database"}, "values": {"log_moment_slope_with_log_volume": 5.1, "hydrostatic_bulk_modulus_GPa": 46.7}, "ground_state": {"method": "r²SCAN", "program": "dft", "energy_above_hull_meV_per_atom": 49, "magnetic_order": "ferromagnetic", "kind_of_order_is_decided_in_this_method": false}, "notes_on_the_results": {"notes": ["With 2% less and more volume (steps of 0.02 in ln V), and the shape and atoms relaxed, in the same magnetic order, the pressure changes by +0.96 and −0.90 GPa, which is a bulk modulus of 46.7 GPa. Each 1% of volume changes a by 0.18%, b by 0.50% and c by 0.32%.", "The integral of the spin density's size, which is 0.14 μB per atom, changes by −11.42% when squeezed and by +8.98% when stretched, so d ln m/d ln V is 5.10. The net moment changes by −0.069 and +0.056 μB per formula unit.", "Its elastic constants didn't settle whether the structure is mechanically stable, and these results are for it with its symmetry kept.", "The remaining notes are on the crystal's structure and ground state.", "Another structure of this formula, one from the Materials Project in space group Fmm2, lies 41 meV per atom below the crystal.", "The magnetic order is undecided, since the lowest states are too close to rank with confidence. DFT often gives a metal weak moments that the real one lacks, so this one's may not be real."]}, "run_times": {"this_property": ["r²SCAN relaxation in a fixed cell, 8 runs (10 atoms, 300 k-points, spin-polarised): from 19 s (1 step) to 1.7 min (3 steps) on 16 vCPUs, summing to 6.1 min."]}}